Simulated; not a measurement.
{"formula": "BaSr2Zn2Si2", "space_group": "R-3m", "property": "electric field gradients and quadrupole couplings", "method": {"name": "r²SCAN+rVV10", "program": "dft", "known_error": "In our tests on 74 crystals, none a known magnet or with a U, 83 quadrupole couplings lay typically 10% from the measured ones, but small ones can be far off, and in four salts with nearly degenerate d orbitals Fe's Mössbauer splittings were mostly 1.6 to 3 times too large."}, "notes": ["The gradients are for atoms at rest. Vzz is the tensor's principal value of largest size. A coupling is the size of eQVzz/h, for the isotope's tabulated quadrupole moment Q (Stone, IAEA, INDC(NDS)-0833, 2021).", "The gradients are those of the magnetic state, whose order, uneven filling of the orbitals or slight distortion can give a site a gradient or an asymmetry that the structure's symmetry forbids. Where it makes a site's atoms differ, the largest is given. An NQR line leaves out the hyperfine field of that order, which would split it."], "caution": "Some of these results are doubtful; see the notes after them.", "structure": {"cell": {"a": 4.297, "c": 39.091}, "sites": [["Ba", "3a", 0, 0, 0], ["Sr", "6c", 0, 0, 0.118], ["Zn", "6c", 0, 0, 0.3965], ["Si", "6c", 0, 0, 0.2701]], "relaxed_in": "r²SCAN+rVV10", "starting_structure": "a calculated one from the Alexandria database"}, "values": {"sites": {"Ba": {"Vzz_1e21_V_per_m2": -6.9, "asymmetry": 0.0, "isotope": "137Ba", "quadrupole_coupling_size_MHz": 39.4, "highest_NQR_line_MHz": 19.7}, "Sr": {"Vzz_1e21_V_per_m2": -1.3, "asymmetry": 0.0, "isotope": "87Sr", "quadrupole_coupling_size_MHz": 9.6, "highest_NQR_line_MHz": 1.6}, "Zn": {"Vzz_1e21_V_per_m2": 9.78, "asymmetry": 0.0, "Vzz_axis": "along c", "isotope": "67Zn", "quadrupole_coupling_size_MHz": 28.9, "highest_NQR_line_MHz": 8.66}, "Si": {"Vzz_1e21_V_per_m2": -0.53, "asymmetry": 0.0}}}, "ground_state": {"method": "r²SCAN+rVV10", "program": "dft", "energy_above_hull_meV_per_atom": 42, "magnetic_order": "ferromagnetic", "kind_of_order_is_decided_in_this_method": false}, "notes_on_the_results": {"notes": ["At Ba, Sr and Si, a coarser mesh of k-points may change the gradient by up to a quarter, or by 0.04 × 10²¹ V/m² where it is small.", "The remaining notes are on the crystal's structure and ground state.", "The magnetic order is undecided, since no order with opposed spins was tried. DFT often gives a metal weak moments that the real one lacks, so this one's may not be real."]}, "run_times": {"this_property": ["r²SCAN+rVV10 single point with electric field gradients, 2 runs (7 atoms, spin-polarised): 43 s (1,024 k-points) and 57 s (2,000 k-points) on 16 vCPUs (AMD EPYC)."]}}